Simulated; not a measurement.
{"formula": "La2WO6", "space_group": "Pmn2_1", "property": "point defect", "of": {"defect": "interstitial La"}, "method": {"name": "DD-RSH-CAM supercell at one k-point, with the atoms held where r²SCAN left them after a search in PBEsol, and corrected for its size", "program": "VASP 6.6.1, with our DFT code for the band gap and the permittivities, and pydefect 0.10.1 for the correction", "known_error": "This sort of defect wasn't checked systematically, but donors' levels deeper than 0.1 eV were 0.4 eV from measured ones on average, and anion vacancies' 0.2 eV."}, "notes": ["Charges from +3 to +1 were calculated, in a supercell of 108 atoms whose images lie 10.5 Å apart. There, at one mean-value k-point, away from Γ, VASP relaxed eight defect structures with PBEsol, and then, with r²SCAN, the best at each charge that the defect held. A relaxation stops, often at its first step in the second functional, once it is predicted to gain under 4 meV more in the first or 8 meV in the second, and that gain is counted. One that runs out of steps may have up to 50 meV left. The size correction (after Kumagai and Oba) uses a static permittivity of 18 to 25 by axis.", "Where La has a partly filled d or f shell, its levels are less sure, since its structures and spins are r²SCAN's, and a hybrid too can misplace such a shell.", "Each charge's spin was chosen in PBEsol, at a k-point that splits degenerate levels, so a higher one may be the true one. Only its likeliest places were calculated, so a lower one may have been missed. Only the nearest neighbours are listed, so longer bonds may be left out.", "The remaining notes are on the crystal's structure and ground state.", "A real form can lie above another if it is made at high pressure or temperature. DFT can also misrank two forms, as r²SCAN puts rutile above anatase, and hcp Co above bcc.", "In a wide-gap oxide of Ti, V, Nb, Ta, Mo or W, the gap in r²SCAN is typically 0 to 15% below the measured edge of absorption, by our tests."], "caution": "Some of these results are doubtful; see the notes after them.", "structure": {"cell": {"a": 16.578, "b": 8.89, "c": 5.529}, "sites": [["La", "2a", 0, 0.0371, 0], ["La", "2a", 0, 0.7106, 0.4158], ["La", "4b", 0.1598, 0.0059, 0.5065], ["La", "4b", 0.1811, 0.3411, 0.0371], ["W", "2a", 0, 0.2492, 0.5205], ["W", "4b", 0.1682, 0.7299, 0.989], ["O", "2a", 0, 0.0077, 0.5414], ["O", "2a", 0, 0.4482, 0.5373], ["O", "4b", 0.0794, 0.2117, 0.2743], ["O", "4b", 0.0837, 0.2139, 0.7565], ["O", "4b", 0.0957, 0.874, 0.17], ["O", "4b", 0.0996, 0.7709, 0.7283], ["O", "4b", 0.1108, 0.5828, 0.1494], ["O", "4b", 0.2296, 0.572, 0.8593], ["O", "4b", 0.2416, 0.798, 0.231], ["O", "4b", 0.2449, 0.8608, 0.7701]], "relaxed_in": "r²SCAN", "starting_structure": "a measured one from the Crystallography Open Database"}, "values": {"host_band_gap_eV": 5.61, "stable_charges": [3, 2, 1, 0], "further_charges_may_be_stable": true, "transition_levels": [{"charges": "+3/+2", "above_valence_band_eV": 4.04, "below_conduction_band_eV": 1.57}, {"charges": "+2/+1", "above_valence_band_eV": 5.2, "below_conduction_band_eV": 0.41}, {"charges": "+1/0", "above_valence_band_eV": null, "below_conduction_band_eV": null}]}, "ground_state": {"method": "r²SCAN", "program": "our DFT code", "energy_above_hull_meV_per_atom": 7, "magnetic_order": "none"}, "notes_on_the_results": {"notes": ["VASP then ran DD-RSH-CAM on four of the defect's structures and on the perfect cell, with the atoms held. Those are the states that were stable in r²SCAN or might become so, and the hybrid hasn't tested any other charge. The valence-band top is the perfect cell's highest level, moved by r²SCAN's step from its k-point to the true top, and the gap of 5.6 eV is DD-RSH-CAM's by our DFT code. These values leave out spin–orbit coupling, which narrows the ground state's gap by 0.04 eV. DD-RSH-CAM's share of exact exchange falls from 100% at short range to 23% at long range, which is the inverse of the crystal's electronic permittivity, and is half way between at 0.4 Å. Where a band edge is made of d levels whose shell isn't full, DD-RSH-CAM's gap can be far too wide: by 1 to 3 eV in the monoxides from MnO to NiO (Liu et al., 2020, J. Phys.: Condens. Matter 32, 015502). In our tests it is 0.7 eV too wide in TiO₂, whose shell is empty, and in LiCoO₂, whose cobalt has no moment, it is 6.5 eV where HSE06 gives 4.2.", "As the Fermi level rises through the gap, the defect's charge goes from +3 to +2, then +1, then 0. (+3/+2) lies 4.04 eV above the valence-band top and 1.57 eV below the conduction-band bottom. (+2/+1) lies 5.20 eV above the valence-band top and 0.41 eV below the conduction-band bottom. (+1/0) isn't settled: at a charge of 0, its electron might trap itself in so polar a crystal, and no distortion that would trap it was calculated. It isn't known whether the defect can turn negative.", "Counting from the valence-band top, the study from r²SCAN's energies, in HSE06's gap of 4.3 eV, has (+3/+2) at 3.25 eV; (+2/+1) unsettled at 4.24 eV; (+1/0) not settled. That puts (+3/+2) 1.09 eV below HSE06's conduction-band bottom. That study's energy at a charge of +2 isn't plain r²SCAN's, whose self-interaction tends to spread a carrier. The trapped electron's energy is taken from its orbital, as calculated in the same structure without that carrier.", "At a charge of +3, it has 8 O at 2.32 to 2.77 Å. At a charge of +2, with one unpaired electron and 81% of the atoms' spin on one W, it has 8 O at 2.33 to 2.83 Å. At a charge of +1, it has 7 O at 2.35 to 2.69 Å.", "At a charge of +1, DD-RSH-CAM leaves a force of 1.5 eV/Å, net of any in the perfect cell, on an atom, so that state might gain up to some tenths of an eV by relaxing. With self-interaction taken out, the study in r²SCAN traps an electron 1.09 eV from the conduction-band bottom, at a charge of +2. Methods can differ by half an eV or more on such a carrier, even on one structure.", "The remaining notes are on the crystal's structure and ground state.", "The crystal lies 7 meV per atom above another structure of this formula, one from the Materials Project in space group P2_12_12_1."]}, "run_times": {"this_property": ["Our DFT code, r²SCAN DFPT permittivity and Born charges with their ground state (54 atoms, 12 k-points, further k-points of its own for the field's response): 2.1 min on 16 vCPUs (AMD EPYC).", "Our DFT code, RPA@r²SCAN dielectric matrix at one q-point with its ground state (54 atoms, 2 k-points, 3,399 empty bands, 100 eV screening cutoff): 7.2 min on 16 vCPUs (AMD EPYC).", "Our DFT code, DD-RSH-CAM single point (54 atoms, 8 k-points): 3.9 min on 32 vCPUs (AMD EPYC).", "Our DFT code, DD-RSH-CAM's screened stand-in single point with band energies (54 atoms, 8 k-points, bands at 2 k-points): 6.3 min on 32 vCPUs (AMD EPYC).", "Our DFT code, r²SCAN single point (54 atoms, 12 k-points): 43 s on 4 vCPUs (AMD EPYC).", "Our DFT code, HSE06 single point with band energies (54 atoms, 8 k-points, bands at 2 k-points): 6.3 min on 32 vCPUs (AMD EPYC).", "Our DFT code, r²SCAN single point with band energies (54 atoms, 30 k-points, bands at 4 k-points): 30 s on 16 vCPUs (AMD EPYC).", "Our DFT code, r²SCAN DFPT Γ-point phonons, permittivity and Born charges with their ground state (54 atoms, 12 k-points, further k-points of its own for the field's response): 8.0 min on 16 vCPUs (AMD EPYC).", "pydefect, finite-size charge corrections, 22 runs: 2 to 5 s each on 4 vCPUs (AMD EPYC), summing to 69 s.", "Its runs, timed or not, include those on the perfect crystal, and the semilocal search for the defect's structures."]}}